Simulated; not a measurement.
{"formula": "CaCuSbTe3", "space_group": "P2_1/m", "property": "Mössbauer parameters", "of": {"nucleus": "121Sb"}, "method": {"name": "r²SCAN+rVV10", "program": "dft", "known_error": "In our tests its isomer shifts missed 16 measured ones by 0.5 mm/s on average, and its quadrupole couplings missed 83 measured ones of various elements, three of them Sb's, by 10% in the median."}, "notes": ["The parameters are for atoms at rest. Velocities are for the γ ray of 37.13 keV. The coupling is eQVzz, for the ground level's tabulated quadrupole moment Q of −543 mb (Stone, IAEA, INDC(NDS)-0833, 2021).", "The isomer shift is against InSb, from the density at the nucleus by a straight line that is fitted to the measured shifts of 16 sites. In our tests that line put InSb itself at +0.47 mm/s, and not at zero. How well it ranks similar crystals hasn't been tested.", "Spin–orbit coupling is left out, which can move the gradients at and beside Sb and Te. In our tests it moved some heavy elements' by next to nothing, and Bi's in Bi₂Se₃ by over half.", "The remaining notes are on the crystal's structure and ground state.", "r²SCAN+rVV10 puts Cu's and Ag's filled d levels too high, so such a compound's gap is typically 0.6 to 1.1 eV too narrow, and can close.", "With spin–orbit coupling a gap in r²SCAN+rVV10 is usually too narrow, so it needn't be nearer the real one than the gap without."], "structure": {"cell": {"a": 8.923, "b": 4.24, "c": 9.365, "beta": 101.36}, "sites": [["Ca", "2e", 0.1675, 0.25, 0.2549], ["Cu", "2e", 0.0651, 0.25, 0.5672], ["Sb", "2e", 0.6629, 0.25, 0.1514], ["Te", "2e", 0.1024, 0.25, 0.8707], ["Te", "2e", 0.5799, 0.25, 0.8247], ["Te", "2e", 0.7686, 0.25, 0.4845]], "relaxed_in": "r²SCAN+rVV10", "starting_structure": "a calculated one from the Alexandria database"}, "values": {"sites": {"Sb": {"isomer_shift_mm_per_s": -6.98, "quadrupole_coupling_mm_per_s": 2.83, "Vzz_1e21_V_per_m2": -6.46, "asymmetry": 0.64, "Vzz_axis": "towards a neighbouring Te"}}}, "ground_state": {"method": "r²SCAN+rVV10", "program": "dft", "energy_above_hull_meV_per_atom": 82, "magnetic_order": "none"}, "notes_on_the_results": {"notes": ["By Löwdin's projections, Sb's valence shell holds 1.94 s and 2.63 p electrons, of which the p orbital along the axis of Vzz holds 0.91 electrons, and the two across it 0.86 each on average. These counts move charge from anions to cations, so they compare only between sites with like neighbours, and to about 0.03 electron. In our tests an imbalance of under 0.2 electron followed the gradient poorly. In a few test crystals an s electron was worth about −19 mm/s of shift, and a p electron +1."]}, "run_times": {"this_property": ["r²SCAN+rVV10 single point with electric field gradients (12 atoms, 120 k-points): 14 s on 16 vCPUs (AMD EPYC).", "r²SCAN+rVV10 single point (12 atoms, 120 k-points): 20 s on 16 vCPUs (AMD EPYC).", "Together these used 9.1 vCPU-minutes."]}}